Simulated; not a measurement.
{"formula": "CdS", "space_group": "P6_3mc", "property": "lattice thermal conductivity", "of": {"temperature_K": 300}, "method": {"name": "the phonons' Boltzmann equation with three-phonon, four-phonon and isotope scattering, and wave-like tunnelling between branches, on forces from r²SCAN+rVV10", "program": "The DFT code, phono3py 4.13 and FourPhonon 1.3, with our own scripts for the force constants", "known_error": "In our test of r²SCAN near 300 K on 44 crystals that are bonded in three dimensions, it lay typically 13% above single crystals' measured values and 50% above polycrystals', and one in ten was off by a factor of 2."}, "notes": ["The conductivity is a mean over directions, for the perfect lattice as it is at 0 K, whether or not that survives to this temperature.", "The force constants were fitted to the forces in 90 randomly displaced supercells, with Born charges found by perturbation theory with r²SCAN.", "The strongest bonds set the cubic forces' share, which says little of a loosely held atom.", "The carriers' medians are weighted by the heat that each mode carries, and that of the free path needn't be the product of the other two. These medians follow whichever modes still carry the heat, so more scattering can raise them.", "Branches are counted from the lowest at each wavevector.", "The phonons' mesh has 675 wavevectors, and a listed mode's share of the heat is that of all its equivalent wavevectors together. The modes nearest Γ also stand for the longer waves that the mesh misses, so their shares, and those of the lowest frequencies, depend on the mesh. The four-phonon rates are sampled at random, so the lifetime and share of a mode that is scattered mostly that way can be far off.", "Tunnelling between branches is in the conductivity, and is left out of the shares of the heat and of the medians.", "The grains' walls are taken to scatter every phonon. The values by axis within one grain have the bulk crystal's tunnelling.", "An element's sites are numbered in the order in which the structure lists them.", "Wavevectors q are in the reciprocal axes of the conventional cell.", "The remaining notes are on the crystal's structure and ground state.", "A crystal with this formula and space group has been made, but this one began from another, predicted structure, and needn't have the same arrangement of atoms.", "The gap in r²SCAN+rVV10 is typically 20 to 30% too narrow, by our tests."], "structure": {"cell": {"a": 4.139, "c": 20.245}, "sites": [["Cd", "2a", 0, 0, 0], ["Cd", "2b", "1/3", "2/3", 0.1665], ["Cd", "2b", "1/3", "2/3", 0.8332], ["S", "2a", 0, 0, 0.1252], ["S", "2b", "1/3", "2/3", 0.2917], ["S", "2b", "1/3", "2/3", 0.9584]], "relaxed_in": "r²SCAN+rVV10", "starting_structure": "a calculated one from the Alexandria database"}, "values": {"conductivity_W_per_m_K": 9.0, "conductivity_by_axis_W_per_m_K": {"a": 9.1, "b": 9.1, "c": 8.7}, "isotopically_pure_conductivity_W_per_m_K": 9.3, "conductivity_in_100_nm_grains_W_per_m_K": 4.4, "conductivity_by_axis_within_one_100_nm_grain_W_per_m_K": {"a": 4.8, "b": 4.8, "c": 3.6}, "frequency_below_which_heat_is_carried_in_100_nm_grains_cm-1": {"50%": 50, "90%": 114}, "percent_of_heat_by_the_lowest_three_branches_in_100_nm_grains": 25, "lattice_thermal_diffusivity_mm2_per_s": 5.9, "isochoric_heat_capacity_MJ_per_m3_K": 1.53, "heat_carriers": {"median_free_path_nm": 110, "median_speed_km_per_s": 1.8, "median_lifetime_ps": 52, "percent_of_heat_capacity_that_carries_half_the_heat": 1.2}, "frequency_below_which_heat_is_carried_cm-1": {"50%": 34, "90%": 71}, "percent_of_heat_by_frequency_cm-1": {"0 to 20": 12, "20 to 40": 44, "40 to 60": 25, "60 to 80": 11, "80 to 100": 2, "100 to 120": 2, "over 120": 4}, "percent_of_heat_by_branch": {"1": 10, "2": 14, "3": 13, "4": 7, "5": 8, "6": 10, "7 to 36": 37}, "modes_that_carry_the_most_heat": [{"branch": 6, "at": "q = (1/15, 0, 1/3)", "equivalent_wavevectors": 12, "frequency_cm-1": 34, "speed_km_per_s": 3.6, "lifetime_ps": 140, "percent_of_heat": 8.0}, {"branch": 3, "at": "q = (1/15, 0, 0)", "equivalent_wavevectors": 6, "frequency_cm-1": 26, "speed_km_per_s": 4.0, "lifetime_ps": 180, "percent_of_heat": 7.3}, {"branch": 5, "at": "q = (0, 0, 1/3)", "equivalent_wavevectors": 2, "frequency_cm-1": 25, "speed_km_per_s": 4.5, "lifetime_ps": 290, "percent_of_heat": 5.3}, {"branch": 2, "at": "q = (1/15, 0, 1/3)", "equivalent_wavevectors": 12, "frequency_cm-1": 16, "speed_km_per_s": 2.5, "lifetime_ps": 140, "percent_of_heat": 3.9}, {"branch": 14, "at": "q = (1/15, 0, 1/3)", "equivalent_wavevectors": 12, "frequency_cm-1": 51, "speed_km_per_s": 3.9, "lifetime_ps": 48, "percent_of_heat": 2.2}, {"branch": 1, "at": "q = (1/15, 0, 1/3)", "equivalent_wavevectors": 12, "frequency_cm-1": 14, "speed_km_per_s": 1.6, "lifetime_ps": 170, "percent_of_heat": 2.0}, {"branch": 1, "at": "q = (1/15, 0, 0)", "equivalent_wavevectors": 6, "frequency_cm-1": 11, "speed_km_per_s": 1.7, "lifetime_ps": 240, "percent_of_heat": 1.7}, {"branch": 2, "at": "q = (1/15, 0, 0)", "equivalent_wavevectors": 6, "frequency_cm-1": 11, "speed_km_per_s": 1.7, "lifetime_ps": 220, "percent_of_heat": 1.7}], "heat_capacity_weighted_anharmonic_linewidth_percent_of_frequency": 0.91, "cubic_forces_at_classical_thermal_displacements_percent_of_harmonic": 24, "four_phonon_percent_of_heat_carrying_phonons_scattering": 37, "tunnelling_percent_of_conductivity": 3}, "measured": ["Measured on CdS (hexagonal, P63mc): thermal conductivity 15.9 W/(m K) (single crystal, 298 K).", "Measured on CdS (greenockite, P63mc): thermal conductivity 14 W/(m K) (in the basal plane).", "Measured on CdS (greenockite, P63mc): thermal conductivity 16 W/(m K) (along c).", "Measured on CdS (wurtzite, P63mc): thermal conductivity 0.16 W/(cm K) (298 K)."], "ground_state": {"method": "r²SCAN+rVV10", "program": "dft", "energy_above_hull_meV_per_atom": 0, "magnetic_order": "none"}, "notes_on_the_results": {"notes": ["The conductivity would be 71% higher without four-phonon scattering, and 2% lower in the relaxation-time approximation.", "Our own correction for the longest sound waves, which phono3py's mesh samples poorly, gives 12% of the conductivity.", "Tunnelling isn't calculated again for the mean values without four-phonon scattering, with one isotope of each element and in grains, but is held at 0.24 W/(m K).", "By the fitted force constants, the lowest optical mode at Γ is 24 cm⁻¹, moving the atoms mostly perpendicular to c, with 80% of its kinetic energy on Cd (53% on Cd1 and 15% on Cd3) and 20% on S (13% on S3); and the lowest mode of the waves that double the cell, at A, is 13 cm⁻¹, moving the atoms mostly perpendicular to c, with 78% of its kinetic energy on Cd (26% on Cd1 and 26% on Cd3) and 22% on S. Under 40 cm⁻¹ the fit can be off by tens of cm⁻¹, and can hide a weak instability.", "A separate calculation of its harmonic spectrum, by frozen waves, found no imaginary mode at its own wavevectors."]}, "run_times": {"this_property": ["Drawing of randomly displaced supercells: 1 s on 4 vCPUs (Intel Xeon).", "r²SCAN+rVV10 single point, 94 runs: from 9 s (48 atoms, 4 k-points) to 56 s (60 atoms, 24 k-points) on 16 vCPUs (AMD EPYC), summing to 25 min.", "r²SCAN DFPT permittivity and Born charges with their ground state (12 atoms, 98 k-points, 200-point k-mesh for the density and further k-points of its own for the field's response): 51 s on 16 vCPUs (AMD EPYC).", "phono3py and FourPhonon, phonon Boltzmann transport with three-phonon scattering and randomly sampled four-phonon processes, after a fit of force constants to given forces (12 atoms, 675 three-phonon q-points): 2.0 min on 16 vCPUs (AMD EPYC).", "Together these used 7.4 vCPU-hours."]}}